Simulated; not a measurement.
{"formula": "LaY2Pd", "space_group": "Pnma", "property": "Bader charges", "method": {"name": "r²SCAN, with Bader's analysis of the density", "program": "our DFT code", "known_error": "In our tests on over 100 crystals, our DFT code's and VASP's mean charges of an element differed by 0.01 e in the median, and by about 0.3 e at most, in perchlorates, where our DFT code's match a calculation with all the electrons."}, "notes": ["A Bader charge is not an oxidation state: in a salt it's usually smaller, and in an alloy it also counts how the atoms share the space.", "Our own script averages the atoms' charges, and gives any maximum of the density on a bond between two like atoms of a non-metal or metalloid to those atoms.", "Electrons between the atoms, as in an electride, count as an atom's unless the density has a maximum there."], "caution": "The crystal's structure or ground state is in some doubt; see the notes after the results.", "values": {"mean_charges_e": {"La": 0.79, "Y": 0.85, "Pd": -2.49}, "mean_basin_volumes_Å3": {"La": 30.5, "Y": 26.2, "Pd": 36.7}}, "structure": {"cell": {"a": 7.18, "b": 10.163, "c": 6.563}, "sites": [["La", "4c", 0.0341, 0.25, 0.137], ["Y", "8d", 0.1718, 0.0642, 0.6749], ["Pd", "4c", 0.3839, 0.25, 0.9275]], "relaxed_in": "r²SCAN", "starting_structure": "a calculated one from the Alexandria database"}, "ground_state": {"method": "r²SCAN", "program": "our DFT code", "energy_above_hull_meV_per_atom": 12, "magnetic_order": "ferromagnetic", "kind_of_order_is_decided_in_this_method": false}, "notes_on_the_results": {"notes": ["The remaining notes are on the crystal's structure and ground state.", "DFT often gives a metal weak moments that the real one lacks, so this one's may not be real."]}, "run_times": {"this_property": ["Our DFT code, r²SCAN single point with Bader charges (16 atoms, 200 k-points, spin-polarised): 1.7 min on 16 vCPUs (AMD EPYC)."]}}